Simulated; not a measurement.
{"formula": "Pd2TiIn", "space_group": "Fm-3m", "property": "surface energy and work function", "of": {"face": "(1 1 0)", "termination": "Pd2TiIn, with Pd2TiIn at 2.26 Å beneath it as cut"}, "method": {"name": "r²SCAN on a slab", "program": "dft", "known_error": "In our r²SCAN tests, work functions were 0.2 eV too low on average and up to 0.7 (37 faces of 16 crystals), and five elements' mean surface energies within 21% of measurement; compounds' are untested."}, "notes": ["The surface stress is rough: in our test on one face of a metal, it went from 0.8 to 1.9 N/m with the mesh and the thickness.", "The cut breaks 13.8 Pd–In (2.77 Å), 13.8 Pd–Pd (3.20 Å), 13.8 Pd–Ti (2.77 Å) and 13.8 Ti–In (3.20 Å) bonds per nm², for the two new faces together.", "The slab is bare and stoichiometric. A learned potential (PET-OMat) chose its cut and starting positions, from which r²SCAN relaxed it. A reconstruction may have been missed, and no other thickness was tried."], "caution": "The crystal's structure or ground state is in some doubt; see the notes after the results.", "structure": {"cell": {"a": 6.401}, "sites": [["Pd", "8c", 0.25, 0.25, 0.25], ["Ti", "4a", 0, 0, 0], ["In", "4b", 0.5, 0.5, 0.5]], "relaxed_in": "r²SCAN", "starting_structure": "a calculated one from the Materials Cloud three-dimensional crystals database, as copied in the data set Massive Atomic Diversity", "slab": {"atoms": 28, "thickness_A": 15.8, "surface_cell": {"a": 4.53, "b": 6.4, "gamma": 90.0}}}, "values": {"surface_energy_J_per_m2": 1.41, "work_function_eV": 4.34, "tensile_surface_stress_averaged_over_directions_N_per_m": 2.3, "outer_atoms_move_out_from_slab_middle_A": {"Pd": -0.13, "Ti": -0.12, "In": 0.18}}, "ground_state": {"method": "r²SCAN", "program": "dft", "energy_above_hull_meV_per_atom": 0, "magnetic_order": "none"}, "notes_on_the_results": {"notes": ["The remaining notes are on the crystal's structure and ground state.", "Learned potentials relaxed some other structures of this formula and put them higher, and DFT didn't calculate them, so one may still be lower."]}, "run_times": {"this_property": ["The learned potential PET-OMat, first guess at the structure, which DFT may not use (4 atoms): 6 s on 4 vCPUs (Intel Xeon).", "The learned potential PET-OMat, screening and relaxations of candidate slabs, 3 runs (at most 112 atoms): from 24 s (1 face) to 85 s (8 faces) on 16 vCPUs, summing to 2.3 min.", "r²SCAN relaxation in a fixed cell, 6 runs (cell with vacuum): from 18 s (16 atoms, 64 k-points, 5 steps) to 76 s (32 atoms, 40 k-points, 5 steps) on 16 vCPUs (AMD EPYC), summing to 4.6 min.", "r²SCAN single point, 5 runs (cell with vacuum): from 21 s (20 atoms, 144 k-points) to 76 s (32 atoms, 84 k-points) on 16 vCPUs (AMD EPYC), summing to 3.9 min.", "r²SCAN single point, 6 runs: from 27 s (4 atoms, 3,024 k-points) to 99 s (8 atoms, 1,512 k-points) on 4 vCPUs (AMD EPYC), summing to 5.4 min.", "Together these used 3.2 vCPU-hours.", "These runs were for 6 cuts of its faces together."]}}